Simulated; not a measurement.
{"formula": "PtSi3P2", "space_group": "P1", "property": "point defect", "of": {"defect": "Si vacancy", "site": ["Si", "1a", 0.2045, 0.7375, 0.8379]}, "method": {"name": "r²SCAN supercell at one k-point, searched from several starting structures in PBEsol, corrected for its size, and set against HSE06's band edges", "program": "VASP 6.6.1, with our DFT code for the band edges and the permittivity, and pydefect 0.10.1 for the correction"}, "caution": "Some of these results are doubtful; see the notes after them.", "structure": {"cell": {"a": 4.868, "b": 5.502, "c": 8.104, "alpha": 91.51, "beta": 93.48, "gamma": 108.03}, "sites": [["Pt", "1a", 0, 0, 0], ["Pt", "1a", 0.1471, 0.283, 0.442], ["Si", "1a", 0.2045, 0.7375, 0.8379], ["Si", "1a", 0.3245, 0.0389, 0.2457], ["Si", "1a", 0.5012, 0.3092, 0.6743], ["Si", "1a", 0.7083, 0.6155, 0.1107], ["Si", "1a", 0.8134, 0.2471, 0.1961], ["Si", "1a", 0.8156, 0.8932, 0.5152], ["P", "1a", 0.339, 0.403, 0.9203], ["P", "1a", 0.4431, 0.682, 0.3273], ["P", "1a", 0.6423, 0.9778, 0.7593], ["P", "1a", 0.9427, 0.5554, 0.6046]], "relaxed_in": "r²SCAN", "starting_structure": "a calculated one from the Materials Project"}, "values": {"host_band_gap_eV": 1.02, "stable_charges": [2, 0, -1, -2], "further_charges_may_be_stable": true, "transition_levels": [{"charges": "+2/0", "above_valence_band_eV": 0.06, "below_conduction_band_eV": 0.96}, {"charges": "0/-1", "above_valence_band_eV": 0.45, "below_conduction_band_eV": 0.57}, {"charges": "-1/-2", "above_valence_band_eV": 0.86, "below_conduction_band_eV": 0.16}], "formation_energy_with_fermi_level_at_valence_band_top_eV": {"+2": 2.67, "+1": 2.82, "0": 2.79, "-1": 3.24, "-2": 4.1}, "formation_energy_with_fermi_level_in_mid_gap_eV": 2.73, "growth_for_these_energies": {"favours_the_defect": "most", "chemical_potentials_from_elements_at_0_K_eV": {"Si": -0.12}, "in_equilibrium_with": ["solid PtP₂ from the Materials Project"]}, "opposite_growth": {"chemical_potentials_from_elements_at_0_K_eV": {"Si": 0.0}, "in_equilibrium_with": ["elemental Si"], "adds_to_formation_energy_eV": 0.12}, "unpaired_electrons": {"+2": 0, "0": 0, "-1": 1, "-2": 0}, "capture_of_a_carrier": {"charge_before": 0, "captures": "electron", "zero_phonon_line_eV": 0.57, "relaxation_energy_eV": 0.15, "mean_phonon_energy_meV": 34, "huang_rhys_factor": 4.3, "classical_barrier_to_nonradiative_capture_eV": 0.3, "emission_peak_if_radiative_eV": 0.42, "emission_width_at_300_K_eV": 0.22}}, "ground_state": {"method": "r²SCAN", "program": "our DFT code", "energy_above_hull_meV_per_atom": 0, "magnetic_order": "none"}, "notes_on_the_results": {"notes": ["Charges from +2 to −2 were calculated, in a supercell of 48 atoms whose images lie 9.7 Å apart. There, at one mean-value k-point, away from Γ, VASP relaxed 16 defect structures with PBEsol, and then, with r²SCAN, the best at each charge that the defect held. A relaxation stops, often at its first step in the second functional, once it is predicted to gain under 4 meV more in the first or 8 meV in the second, and that gain is counted. One that runs out of steps may have up to 50 meV left. The size correction (after Kumagai and Oba) uses a static permittivity of 17.3 to 18.7 by axis. Of three sites it is on the one that is lowest at a charge of 0, by 0.04 and 0.22 eV in PBEsol. Its other charges were started only there, and on another site its levels may differ. Of the six sites that Si has, only three were calculated.", "Aligned by the mean electrostatic potential, HSE06's valence-band top lies 0.24 eV below r²SCAN's, and its conduction-band bottom 0.06 eV above r²SCAN's, whose gap is 0.72 eV with the supercell's settings. These values leave out spin–orbit coupling, which narrows the ground state's gap by 0.02 eV. Unless it is said below, a deep level stays put while those edges move, so its depth changes by that edge's shift.", "The level (+2/0) takes more than one electron at once, but there the charge +1 lies 0.09 eV higher, so near that a negative U isn't shown.", "At a charge of 0, its 3 nearest P (at first 2.24 to 2.27 Å away) move about 0.2 Å inwards, and its nearest Pt (at first 2.40 Å away) moves about 0.15 Å outwards. At a charge of −1, with one unpaired electron and 56% of the atoms' spin on two P, its 3 nearest P (at first 2.24 to 2.27 Å away) move about 0.15 Å inwards, and its nearest Pt (at first 2.40 Å away) moves about 0.15 Å outwards. At a charge of +2, one P atom nearby moves 1.3 Å towards the site, and then has 2 P at 2.22 to 2.39 Å and 2 Si at 2.35 to 2.59 Å. At a charge of −2, its 3 nearest P (at first 2.24 to 2.27 Å away) move about 0.15 Å inwards, and its nearest Pt (at first 2.40 Å away) moves about 0.15 Å outwards.", "At a charge of 0 the defect can capture an electron from the conduction-band bottom, which frees 0.57 eV. The atoms then move, by 1.3 amu^½ Å in mass-weighted distance, and give 0.15 eV to phonons, so the emission peaks at 0.42 eV. By the forces that set off that motion, the phonons' mean energy is 34 meV, and so the Huang–Rhys factor is 4.3. That makes the band 0.17 eV wide at half its height in the cold, and 0.22 eV at 300 K. The two states' parabolas cross 0.30 eV up, which is the classical barrier to capture without light. Any error in HSE06's gap passes into these energies. Stiff modes rule the phonons' mean energy, so the Huang–Rhys factor is a lower bound. In our tests in GaN, this method's emission peaks were 0.15 to 0.9 eV too low.", "That near the valence-band top, and at so high a charge, (+2/0) may not lie in the gap at all, given the error of the correction for the cell's size. That near the conduction-band bottom, and at so high a charge, (−1/−2) may not lie in the gap at all, given the error of the correction for the cell's size.", "Two or more of the vacancy's holes can bond the anions around it in many ways, and the search began from few of those. In our tests on cations' vacancies a wider one lowered some states by over 1 eV, and changed the stable charges of 25 of 38, mostly by adding a positive one low in the gap. So at the charges that hold that many holes the energy may be too high, and a stable charge or a level may be missing or wrong. A separate search, for the crystal's doping limits, found this defect lower, with a formation energy at the valence-band top of 2.37 eV at a charge of +1, though perhaps on another site. So a stable charge or a level may be missing or wrong here.", "The level (+2/0) lies inside r²SCAN's own valence band, and would leave the gap if it moved with that edge to HSE06's. Only the nearest neighbours are listed, so longer bonds may be left out.", "The remaining notes are on the crystal's structure and ground state.", "At its size, the gap in r²SCAN is typically 20 to 40% too narrow, by our tests, and can be under half the real one."], "on_the_method": {"known_error": "This sort of defect wasn't checked systematically, but donors' levels deeper than 0.1 eV were 0.4 eV from measured ones on average, and anion vacancies' 0.6 eV; formation energies were 0.5 eV off for Schottky and Frenkel pairs, nearly all in halides, and a like calculation of neutral oxygen vacancies was 0.8 eV off."}}, "run_times": {"this_property": ["Our DFT code, r²SCAN single point (12 atoms, 48 k-points): 16 s on 4 vCPUs (AMD EPYC).", "Our DFT code, HSE06 single point with band energies (12 atoms, 80 k-points, bands at 7 k-points): 3.8 min on 16 vCPUs (AMD EPYC).", "Our DFT code, r²SCAN single point with band energies (12 atoms, 96 k-points, bands at 4 k-points): 19 s on 4 vCPUs (AMD EPYC).", "Our DFT code, r²SCAN DFPT Γ-point phonons, permittivity and Born charges with their ground state (12 atoms, 120 k-points, further k-points of its own for the field's response): 2.0 min on 16 vCPUs (AMD EPYC).", "pydefect, finite-size charge corrections, 17 runs: 2 to 3 s each on 4 vCPUs (AMD EPYC), summing to 45 s.", "Its runs, timed or not, include those on the perfect crystal, and any on an element, but not those behind its hull of competing phases."]}}